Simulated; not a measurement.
{"formula": "ZrMnPt6", "space_group": "P4/mmm", "property": "electric field gradients and quadrupole couplings", "method": {"name": "r²SCAN", "program": "dft", "known_error": "These runs use the DFT code's usual PAW data, as the ground state did."}, "notes": ["The gradients are for atoms at rest. Vzz is the tensor's principal value of largest size. A coupling is the size of eQVzz/h, for the isotope's tabulated quadrupole moment Q (Stone, IAEA, INDC(NDS)-0833, 2021). A site's number counts its element's sites in the structure's order.", "Spin–orbit coupling is left out, which can move the gradients at and beside Pt. In our tests it moved some heavy elements' by next to nothing, and Bi's in Bi₂Se₃ by over half.", "The gradients are those of the magnetic state, whose order, uneven filling of the orbitals or slight distortion can give a site a gradient or an asymmetry that the structure's symmetry forbids. Where it makes a site's atoms differ, the largest is given. An NQR line leaves out the hyperfine field of that order, which would split it.", "The remaining notes are on the crystal's structure and ground state.", "r²SCAN can give a metal moments that are too large, or that the real one lacks, and can choose the wrong order."], "caution": "Some of these results are doubtful; see the notes after them.", "values": {"sites": {"Zr": {"Vzz_1e21_V_per_m2": -0.67, "asymmetry": 0.0, "isotope": "91Zr", "quadrupole_coupling_size_MHz": 2.86, "highest_NQR_line_MHz": 0.857}, "Mn": {"Vzz_1e21_V_per_m2": 0.47, "asymmetry": 0.0, "isotope": "55Mn", "quadrupole_coupling_size_MHz": 3.75, "highest_NQR_line_MHz": 1.13}, "Pt1": {"Vzz_1e21_V_per_m2": -10.8, "asymmetry": 0.0, "Vzz_axis": "along c"}, "Pt2": {"Vzz_1e21_V_per_m2": -0.98, "asymmetry": 0.0, "Vzz_axis": "along c"}, "Pt3": {"Vzz_1e21_V_per_m2": -4.72, "asymmetry": 0.23, "Vzz_axis": "at right angles to c"}}}, "structure": {"cell": {"a": 3.977, "c": 7.909}, "sites": [["Zr", "1a", 0, 0, 0], ["Mn", "1b", 0, 0, 0.5], ["Pt", "1c", 0.5, 0.5, 0], ["Pt", "1d", 0.5, 0.5, 0.5], ["Pt", "4i", 0, 0.5, 0.2539]], "relaxed_in": "r²SCAN", "starting_structure": "a calculated one from the Alexandria database"}, "ground_state": {"method": "r²SCAN", "program": "dft", "energy_above_hull_meV_per_atom": 0, "magnetic_order": "ferromagnetic"}, "notes_on_the_results": {"notes": ["By Löwdin's projections in the DFT code, Pt1's d orbitals hold 8.96 electrons, and dxy + dx²−y² − (dxz + dyz)/2 − dz² is +0.01, with z along the axis of Vzz; Pt2's d orbitals hold 9.02 electrons, and dxy + dx²−y² − (dxz + dyz)/2 − dz² is +0.09, with z along the axis of Vzz; Pt3's d orbitals hold 8.99 electrons, and dxy + dx²−y² − (dxz + dyz)/2 − dz² is +0.06, with z along the axis of Vzz. These counts move charge from anions to cations, so they compare only between sites with like neighbours, and to about 0.03 electron. A positive imbalance makes Vzz more positive, but uneven p orbitals, which aren't counted, often outweigh it.", "The gradient at Pt1, Pt2 and Pt3 is what is left of large parts that cancel.", "At Zr and Mn, a coarser mesh of k-points may change the gradient by up to a quarter, or by 0.04 × 10²¹ V/m² where it is small.", "We haven't compared a gradient at Pt1, Pt2 and Pt3 with measurement, so the known error doesn't cover it."]}, "run_times": {"this_property": ["r²SCAN single point with electric field gradients (8 atoms, 3,150 k-points, spin-polarised): 89 s on 16 vCPUs (Intel Xeon).", "r²SCAN single point with electric field gradients on a coarser k-mesh as a check (8 atoms, 1,536 k-points, spin-polarised): 2.9 min on 4 vCPUs (Intel Xeon).", "r²SCAN single point (8 atoms, 784 k-points, spin-polarised): 76 s on 4 vCPUs (AMD EPYC).", "Together these used 40 vCPU-minutes."]}}